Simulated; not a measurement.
{"formula": "PbBiO2Cl", "space_group": "Cmcm", "property": "relaxed structure and ground state", "method": {"name": "r²SCAN0", "program": "dft", "in_general": "The crystal is relaxed with density functional theory in a plane-wave PAW code, using r²SCAN0, a hybrid of r²SCAN with a quarter of exact exchange, with spin. DFT starts from a learned potential's guess (PET-MAD or PET-OMat) where that lies near the starting structure, and from the starting structure too where the guess goes far. A few collinear magnetic orders are tried wherever a moment survives, and the relaxation keeps the starting symmetry unless such an order lowers it. All this is at 0 K, for perfectly ordered crystals, without zero-point energy, spin–orbit coupling, a Hubbard U or long-range dispersion forces. Here r²SCAN relaxes each crystal first and searches its magnetic orders. r²SCAN0 then relaxes it again on a coarser k-mesh, and its energy is corrected to the usual mesh by the change that r²SCAN shows between the two. In HSE06, where we tested it, that leaves an error of about 2 meV per atom in an insulator, and up to 20 in a metal. Where both functionals give a crystal no moments and a gap of over 0.15 eV, and r²SCAN shows that the coarser mesh displaces its structure, that is corrected in the same way.", "caveats": ["Spin–orbit coupling, which is left out, may narrow this gap. In our tests on 266 insulators with bismuth, pooled over methods from PBE and r²SCAN to hybrids and G₀W₀, it took 0.45 eV off the gap in the median, and up to 1.7."]}, "values": {"volume_Å3_per_atom": 19.43, "density_g_per_cm3": 8.27, "formation_energy_eV_per_atom": -1.373, "band_gap_eV": 4.15, "least_direct_gap_eV": 4.15, "magnetic_order": "none"}, "structure": {"cell": {"a": 5.613, "b": 12.476, "c": 5.55}, "sites": [["Pb", "4c", 0, 0.1058, 0.25], ["Bi", "4c", 0, 0.4126, 0.25], ["O", "8e", 0.2647, 0, 0], ["Cl", "4c", 0, 0.7547, 0.25]], "relaxed_in": "r²SCAN0", "starting_structure": "a measured one from the Crystallography Open Database", "before_relaxation": {"space_group": "Cmcm", "cell": {"a": 5.627, "b": 12.425, "c": 5.575}, "sites": [["Pb", "4c", 0, 0.115, 0.25], ["Bi", "4c", 0, 0.41, 0.25], ["O", "8e", 0.25, 0, 0], ["Cl", "4c", 0, 0.75, 0.25]]}}, "measured": ["Measured at an unlisted temperature: a = 5.627 Å, b = 12.425 Å and c = 5.575 Å (Arkiv for Mineralogi och Geologi 2, 565, 1960; COD 9012425). The relaxed volume is 0.3% smaller. In the measured cell, the relaxed fractional coordinates put every atom within 0.12 Å of its measured place."], "notes_on_the_results": {"notes": ["Relaxed PbBiO₂Cl: space group Cmcm, 10 atoms in the primitive cell, 19.43 Å³ per atom, 8.27 g/cm³", "Neighbours: Pb has 4 O at 2.42 Å and 4 Cl (2 at 3.28 and 2 at 3.37 Å). Bi has 4 O at 2.20 Å [BiO₄, all to one side, with angles of 74, 78 and 121°]. O has 2 Bi at 2.20 Å and 2 Pb at 2.42 Å. Cl has 4 Pb (2 at 3.28 and 2 at 3.37 Å). The shortest Bi–Bi distance is 3.53 Å, Pb–Bi 3.70 Å and Pb–Pb 3.83 Å.", "Formation energy: −1.373 eV per atom, from fcc Pb (space group Fm-3m), rhombohedral Bi (space group R-3m), O₂ molecules and Cl₂ molecules.", "Magnetism: no moments.", "r²SCAN had relaxed the crystal to 19.74 Å³ per atom.", "Band gap (r²SCAN0): 4.15 eV, direct, at Γ. The valence bands are as high at a point near k = (0.11, 0, 0.11), to within 0.01 eV. Spin–orbit coupling, which is left out, may narrow this gap. In our tests on 266 insulators with bismuth, pooled over methods from PBE and r²SCAN to hybrids and G₀W₀, it took 0.45 eV off the gap in the median, and up to 1.7. On this structure r²SCAN's gap is 2.63 eV, from a point near k = (0.58, 0, 0.42) to Γ, and its least direct gap is 2.65 eV. Here k is in the reciprocal axes of the conventional cell."]}, "run_times": {"this_calculation": ["r²SCAN single point, 3 runs (10 atoms): from 5 s (36 k-points) to 9 s (200 k-points) on 4 vCPUs (AMD EPYC), summing to 20 s.", "r²SCAN relaxation (10 atoms, 48 k-points, 7 steps): 9 s on 4 vCPUs (AMD EPYC).", "r²SCAN relaxation (10 atoms, 200 k-points, 2 steps): 10 s on 16 vCPUs (Intel Xeon).", "r²SCAN0 relaxation (10 atoms, 36 k-points, 6 steps): 40 s on 16 vCPUs (AMD EPYC).", "r²SCAN single point with band energies, 4 runs (10 atoms, 48 k-points): from 5 s (bands at 15 k-points) to 8 s (bands at 59 k-points) on 4 vCPUs, summing to 27 s.", "r²SCAN0 single point with band energies (10 atoms, 48 k-points, bands at 3 k-points): 20 s on 16 vCPUs (Intel Xeon).", "Together these used 22 vCPU-minutes."]}}